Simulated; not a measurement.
{"formula": "PbCl2", "space_group": "Pnma", "property": "refractive index and optical absorption", "method": {"name": "r²SCAN with spin–orbit coupling, by independent particles, with the shift that would give HSE06's gap without the coupling, and without excitons, local fields or phonons", "program": "dft", "known_error": "In our tests it missed 15 measured gaps of compounds of Tl, Pb or Bi by 0.4 eV on average, mostly too low, and eight refractive indices were 4% too high."}, "notes": ["Each transition is smeared by 0.1 eV, which limits how well an onset is placed.", "In our tests on five halides of Tl or Pb, HSE06's gap with the coupling was 0.4 to 1.0 eV narrower than the measured one.", "The remaining notes are on the crystal's structure and ground state.", "Without spin–orbit coupling, the gap in r²SCAN+rVV10 of a halide of Tl or Pb is typically about 10% too narrow.", "With spin–orbit coupling a gap in r²SCAN+rVV10 is usually too narrow, so it needn't be nearer the real one than the gap without."], "structure": {"cell": {"a": 7.564, "b": 4.52, "c": 9.05}, "sites": [["Pb", "4c", 0.2382, 0.25, 0.0966], ["Cl", "4c", 0.0207, 0.25, 0.8382], ["Cl", "4c", 0.1422, 0.25, 0.4247]], "relaxed_in": "r²SCAN+rVV10", "starting_structure": "a measured one from the Crystallography Open Database"}, "values": {"refractive_index_at_long_wavelengths": 2.23, "electronic_permittivity": 4.96, "refractive_index_at_589_nm": 2.33, "refractive_index_at_589_nm_by_polarisation": {"along a": 2.31, "along b": 2.35, "along c": 2.32}, "birefringence_at_long_wavelengths": 0.031, "birefringence_at_589_nm": 0.035, "abbe_number": 17, "onset_of_direct_absorption_at_1_per_μm_eV": 4.24, "onset_above_band_gap_eV": 0.15, "onset_of_direct_absorption_at_10_per_μm_eV": 4.36, "direct_absorption_at_589_nm_per_μm": 0, "efficiency_of_an_ideal_solar_cell_0.5_μm_thick_by_direct_absorption_percent": 0.0}, "measured": ["The measured band gap is 4.86 eV, at an unstated temperature, from optical spectra, on microcrystals embedded in NaCl, taken here to be of the form with space group Pnma (Zaldo et al., The Journal of Chemical Physics, 1985).", "A measured gap includes the effects of vibrations and of spin–orbit coupling, which usually narrow it, and an optical one is lower again by the exciton's binding. Where the gap is indirect, a value that isn't said to be direct or indirect may be the lowest direct gap.", "Measured: electronic permittivity 4.5 (square of refractive index).", "Measured: refractive index 2.217 (293 K).", "Measured: refractive index 2.217 (cotunnite, at 589 nm).", "Measured: refractive index 2.199 (cotunnite, at 589 nm).", "Measured: refractive index 2.2 (cotunnite, at 589 nm).", "Measured: refractive index 2.199 (298 K)."], "ground_state": {"method": "r²SCAN+rVV10", "program": "dft", "energy_above_hull_meV_per_atom": 0, "magnetic_order": "none"}, "notes_on_the_results": {"notes": ["Every transition is moved up by 0.54 eV, which without the coupling would make the least direct gap 4.97 eV, as in HSE06. The coupling narrows r²SCAN's least direct gap by 0.73 eV, to 3.70 eV, which the shift makes 4.24 eV. It narrows r²SCAN's band gap by 0.72 eV, and the same change turns the 4.81 eV in HSE06 into 4.09 eV.", "Up to 11 eV, the mean ε₂, smoothed, has peaks of 9.1 at 5.2 eV and 8.2 at 7.2 eV.", "Without the coupling, by the same functional and shift, absorption would reach 1 per μm at 4.97 eV, which is 0.16 eV above its band gap of 4.81 eV; the index at 589 nm would be 2.25; the Abbe number would be 21.8; a film's efficiency would be 0.0%."]}, "run_times": {"this_property": ["r²SCAN single point, 2 runs (12 atoms): 5 s (45 k-points) and 9 s (120 k-points) on 4 vCPUs (AMD EPYC).", "r²SCAN single point with band energies, 3 runs (12 atoms, 45 k-points): from 5 s (bands at 59 k-points) to 7 s (bands at 69 k-points) on 16 vCPUs (AMD EPYC), summing to 18 s.", "r²SCAN single point with band energies (12 atoms, 45 k-points, bands at 10 k-points): 6 s on 4 vCPUs (AMD EPYC).", "HSE06 single point with band energies (12 atoms, 16 k-points, bands at 9 k-points): 20 s on 16 vCPUs (AMD EPYC).", "r²SCAN+SOC single point with band energies (12 atoms, 45 k-points, with a search for the band edges over many further k-points): 11 s on 16 vCPUs (AMD EPYC).", "r²SCAN+SOC single point with independent-particle optics (12 atoms, 72 k-points, 1,944-point k-mesh for the optics, 114 empty bands): 54 min on 16 vCPUs (AMD EPYC).", "r²SCAN single point with independent-particle optics (12 atoms, 72 k-points, 1,944-point k-mesh for the optics, 57 empty bands): 2.0 min on 16 vCPUs (AMD EPYC).", "r²SCAN single point with independent-particle optics (12 atoms, 48 k-points, 57 empty bands): 3.9 min on 4 vCPUs (AMD EPYC).", "Together these used 16 vCPU-hours."]}}